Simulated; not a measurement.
{"formula": "LaAlV2O8", "space_group": "P-3m1", "property": "relaxed structure and formation energy", "method": {"name": "r²SCAN", "program": "dft", "known_error": "On oxides and halides in our tests, it missed measured formation enthalpies by 0.07 eV per atom and volumes by 1% on average. Its competing phases and elements may have used one too. Put on one zero, their energies agreed within 0.13 meV per atom in nine of ten, but about one magnetic run in fifty ended in another state."}, "notes": ["A learned potential took the relaxation's first steps, and DFT finished it. No distortion of lower symmetry was looked for, except any that an order of spins or orbitals brings, so the crystal may be unstable against one.", "The hull is built from a list of measured and predicted phases of these elements, in the same method. Most of those were relaxed by a learned potential and then loosely by DFT, which in a few left the potential's cell as it was.", "In our tests the cohesive energies of 22 transition metals missed by 0.4 eV per atom on average, and a compound carries its elements' errors in proportion.", "A label such as O1 counts that element's sites, in the structure's order.", "The formation energy is relative to double hcp La, fcc Al, bcc V and O₂ molecules.", "Our list of phases has no other structure of this formula, so none was compared.", "In our tests on thirteen oxides of pentavalent V, the gap in r²SCAN was from 13% narrower than the measured one to 30% wider, and more often wider."], "values": {"formation_energy_eV_per_atom": -3.033, "energy_above_hull_meV_per_atom": 39, "cohesive_energy_eV_per_atom": 6.33, "band_gap_eV": 3.61, "gap_is_direct": false, "least_direct_gap_eV": 3.64, "density_g_per_cm3": 4.03, "volume_Å3_per_atom": 13.59, "magnetic_order": "none", "dimensions_of_bonding": 3, "is_polar": false, "nearest_neighbours_Å": {"V–O": 1.66, "Al–O": 1.88, "La–O": 2.53}, "neighbours": {"La": "12 O (6 at 2.53 and 6 at 3.11 Å)", "Al": "6 O at 1.88 Å [AlO₆ octahedron, angles 85 to 95°]", "V": "4 O (1 at 1.66 and 3 at 1.72 Å) [VO₄ tetrahedron, angles 106 to 113°]", "O1": "1 V at 1.66 Å and 3 La at 3.11 Å", "O2": "1 V at 1.72 Å, 1 Al at 1.88 Å (V–O–Al 157°) and 1 La at 2.53 Å"}, "shortest_distances_of_other_pairs_Å": {"La–Al": 3.25, "La–V": 3.49, "Al–V": 3.53}, "lowest_mixture_of_other_formulas": [{"formula": "AlVO4", "space_group": "P-1", "share_of_atoms": 0.5, "formation_energy_eV_per_atom": -2.858, "structure_is_from": "the Materials Project"}, {"formula": "LaVO4", "space_group": "I4_1/amd", "share_of_atoms": 0.5, "formation_energy_eV_per_atom": -3.287, "structure_is_from": "the Materials Project"}], "energy_above_that_mixture_meV_per_atom": 39}, "structure": {"cell": {"a": 5.386, "c": 6.493}, "sites": [["La", "1a", 0, 0, 0], ["Al", "1b", 0, 0, 0.5], ["V", "2d", "1/3", "2/3", 0.2443], ["O", "2d", "1/3", "2/3", 0.9888], ["O", "6i", 0.1566, 0.8434, 0.3179]], "relaxed_in": "r²SCAN", "before_relaxation": {"source": "a calculated one from the Alexandria database", "space_group": "P-3m1", "cell": {"a": 5.476, "c": 6.514}, "sites": [["La", "1a", 0, 0, 0], ["Al", "1b", 0, 0, 0.5], ["V", "2d", "1/3", "2/3", 0.2437], ["O", "2d", "1/3", "2/3", 0.9849], ["O", "6i", 0.1554, 0.8446, 0.3161]]}}, "notes_on_the_results": {"notes": ["Through its 12 O, La shares faces with 2 Al, and edges with 6 La and 6 V. Through its 6 O, Al shares faces with 2 La, and corners with 6 V. Through its 4 O, V shares edges with 3 La, and corners with 3 Al.", "The LaVO₄ in the mixture lies 10 meV per atom below a measured form, which is in space group P2_1/c (COD 2300278).", "No moments survive from a start with parallel spins.", "The band gap is indirect, from Γ to a point near k = (0, 0.37, 0.27). The least direct gap lies at Γ. Here k is in the reciprocal axes of the conventional cell."]}, "run_times": {"relaxation_and_ground_state": ["The learned potential PET-OMat, first guess at the structure, which DFT may not use (12 atoms): 7 s on 4 vCPUs (AMD EPYC).", "r²SCAN single point, 2 runs (12 atoms): 8 s (288 k-points) and 13 s (72 k-points, spin-polarised) on 4 vCPUs (AMD EPYC).", "r²SCAN relaxation (12 atoms, 72 k-points, 6 steps): 15 s on 4 vCPUs (AMD EPYC).", "r²SCAN single point with band energies, 2 runs (12 atoms, 72 k-points): 9 s (bands at 19 k-points) and 14 s (bands at 79 k-points) on 4 vCPUs (AMD EPYC).", "Together these used 4.4 vCPU-minutes."]}}